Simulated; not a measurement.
{"formula": "K2LiVBr6", "space_group": "C2/m", "property": "effective masses", "method": {"name": "r²SCAN+U+rVV10 without spin–orbit coupling or phonons, as the bare bands' conductivity masses, averaged over each edge's carriers at 300 K", "program": "The DFT code and BoltzTraP2 26.3.1"}, "notes": ["A carrier's mass is the harmonic mean over directions.", "The distance to the next band is the least at one k-point, among the states within 0.1 eV of the edge.", "The moments are held in their order, which a real crystal may have lost at 300 K. Another order, even of nearly the same energy, can halve or double a heavy mass.", "Values are capped at 50 mₑ. A heavier mass is only rough, and the interpolation's noise can make it far too light.", "These masses can depend strongly on the U, and with the same U two codes differed by a quarter in one of our tests. Real carriers in such a crystal may hop as small polarons, which are left out.", "The remaining notes are on the crystal's structure and ground state.", "In our tests on five chlorides and bromides, the gap in r²SCAN with a U was up to 1.5 eV too narrow.", "r²SCAN+U+rVV10 can choose the wrong magnetic order, or give one to a crystal that really has none.", "With a U, an order of the d orbitals can distort a crystal far more than it really does."], "caution": "Some of these results are doubtful; see the notes after them.", "structure": {"cell": {"a": 12.354, "b": 7.257, "c": 6.465, "beta": 100.97}, "sites": [["K", "4i", 0.3319, 0, 0.2686], ["Li", "2a", 0, 0, 0], ["V", "2c", 0, 0, 0.5], ["Br", "4i", 0.1684, 0, 0.8029], ["Br", "8j", 0.0854, 0.2453, 0.3004]], "relaxed_in": "r²SCAN+U+rVV10 (U = 1 eV on V)", "starting_structure": "a calculated one, made by putting other elements into a structure from the Materials Project or the Crystallography Open Database and relaxing it with the learned potential PET-OMat"}, "values": {"electron_mass_mₑ": 7.4, "electron_masses_by_direction_mₑ": {"along b": 3.3, "along a": 10, "normal to the ab plane": "over 50"}, "electron_density_of_states_mass_mₑ": 5.7, "effective_density_of_conduction_states_at_300_K_per_cm3": 3.4e+20, "distance_to_the_next_conduction_band_of_its_spin_eV": 1.18, "hole_mass_mₑ": 6.7, "hole_masses_by_direction_mₑ": {"along b": 4.9, "at 9° from c": 5.9, "at 9° from the normal to the bc plane": 14}, "hole_density_of_states_mass_mₑ": 8.9, "effective_density_of_valence_states_at_300_K_per_cm3": 6.7e+20, "distance_to_the_next_valence_band_of_its_spin_eV": 0.01}, "ground_state": {"method": "r²SCAN+U+rVV10", "program": "dft", "energy_above_hull_meV_per_atom": 0, "magnetic_order": "antiferromagnetic"}, "notes_on_the_results": {"notes": ["Electrons: 3.26 mₑ along b, 10.1 along a and 2700 normal to the ab plane, with a harmonic mean of 7.39. Their density-of-states mass, with all bands and valleys, is 5.67 mₑ. At the edge's own wavevector, the next band of its spin lies 1.23 eV higher. Among the states within 0.1 eV of the edge, that vertical distance falls to about 1.18 eV.", "The gap of these bands, 1.49 eV, is well under HSE06's, 2.75, but HSE06 can overstate the gaps of such compounds, so either may be the nearer.", "The magnetic cell is twice as large as the crystal's primitive cell. That folds the bands, so the next band can be the same one, brought from another wavevector.", "The remaining notes are on the crystal's structure and ground state.", "The crystal's relaxation began in space group P-3m1 with 10 atoms in the primitive cell, and didn't keep that symmetry."], "on_the_method": {"known_error": "We have no test on magnets or on bands as narrow as its electrons' and holes', whose masses depend strongly on the functional and the U, and whose real carriers often hop as small polarons."}}, "run_times": {"this_property": ["r²SCAN+U+rVV10 single point with band energies, 6 runs (20 atoms, 72 k-points, spin-polarised): from 11 s (bands at 1 k-point) to 1.9 min (bands at 320 k-points) on 16 vCPUs, summing to 5.7 min.", "BoltzTraP2, band interpolation and Boltzmann transport (20 atoms, 20 bands, 274 irreducible k-points): 6 s on 4 vCPUs (AMD EPYC).", "Together these used 92 vCPU-minutes."]}}